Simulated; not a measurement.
{"formula": "CaRhAuSi2", "space_group": "I-4m2", "property": "relaxed structure and formation energy", "method": {"name": "r²SCAN", "program": "our DFT code", "known_error": "On alloys and other crystals with few anions or none in our tests, it missed measured formation enthalpies by 0.05 eV per atom and volumes by 1.5% on average. Its competing phases and elements may have used any of our builds. Put on one zero, their energies agreed within 0.13 meV per atom in nine of ten, but about one magnetic run in fifty ended in another state."}, "notes": ["A learned potential took the relaxation's first steps, and DFT finished it. No distortion of lower symmetry was looked for, except any that an order of spins or orbitals brings, so the crystal may be unstable against one.", "The values with spin–orbit coupling rest on a further run, with no atom moved. All the others leave it out. In our tests on six compounds, our DFT code and VASP differed by 0.01 eV per atom on average in the coupling's effect on the formation energy.", "The hull is built from a list of measured and predicted phases of these elements, in the same method. Most of those were relaxed by a learned potential and then loosely by DFT, which in a few left the potential's cell as it was.", "In our tests the cohesive energies of 22 transition metals missed by 0.4 eV per atom on average, and a compound carries its elements' errors in proportion.", "The states at the Fermi level are averaged over about 0.1 eV.", "The formation energy is relative to fcc Ca, fcc Rh, fcc Au and diamond Si.", "Our list of phases has no other structure of this formula, so none was compared."], "structure": {"cell": {"a": 4.189, "c": 10.011}, "sites": [["Ca", "2a", 0, 0, 0], ["Rh", "2c", 0, 0.5, 0.25], ["Au", "2d", 0, 0.5, 0.75], ["Si", "4e", 0, 0, 0.3806]], "relaxed_in": "r²SCAN", "before_relaxation": {"source": "a calculated one from the Open Quantum Materials Database", "space_group": "I-4m2", "cell": {"a": 4.218, "c": 10.071}, "sites": [["Ca", "2a", 0, 0, 0], ["Rh", "2c", 0, 0.5, 0.25], ["Au", "2d", 0, 0.5, 0.75], ["Si", "4e", 0, 0, 0.3817]]}}, "values": {"formation_energy_eV_per_atom": -0.685, "energy_above_hull_meV_per_atom": 100, "cohesive_energy_eV_per_atom": 4.74, "band_gap_eV": 0.0, "states_at_fermi_level_per_eV_per_atom": 0.57, "unenhanced_sommerfeld_coefficient_mJ_per_K2_per_mol_of_atoms": 1.34, "density_g_per_cm3": 7.49, "volume_Å3_per_atom": 17.57, "magnetic_order": "none", "formation_energy_with_spin_orbit_eV_per_atom": -0.7, "band_gap_with_spin_orbit_eV": 0.0, "states_at_fermi_level_with_spin_orbit_per_eV_per_atom": 0.57, "dimensions_of_bonding": 3, "is_polar": false, "nearest_neighbours_Å": {"Si–Si": 2.39, "Au–Si": 2.47, "Rh–Si": 2.47, "Ca–Si": 3.19}, "neighbours": {"Ca": "8 Si at 3.19 Å, 4 Rh at 3.26 Å and 4 Au at 3.26 Å [2 more Si at 3.81 Å]", "Rh": "4 Si at 2.47 Å, 4 Au at 2.96 Å and 4 Ca at 3.26 Å", "Au": "4 Si at 2.47 Å, 4 Rh at 2.96 Å and 4 Ca at 3.26 Å", "Si": "1 Si at 2.39 Å, 2 Rh at 2.47 Å, 2 Au at 2.47 Å and 4 Ca at 3.19 Å [1 more Ca at 3.81 Å]"}, "lowest_mixture_of_other_formulas": [{"formula": "CaAuSi", "space_group": "Imm2", "share_of_atoms": 0.6, "formation_energy_eV_per_atom": -0.744, "structure_is_from": "OQMD"}, {"formula": "RhSi", "space_group": "Pnma", "share_of_atoms": 0.4, "formation_energy_eV_per_atom": -0.846, "structure_is_from": "the Materials Project"}], "energy_above_that_mixture_meV_per_atom": 100}, "notes_on_the_results": {"notes": ["No lower state came from starting with parallel or opposed spins."]}, "run_times": {"relaxation_and_ground_state": ["The learned potential PET-MAD, first guess at the structure, which DFT may not use (5 atoms): 11 s on 4 vCPUs (Intel Xeon).", "Our DFT code, r²SCAN single point, 11 runs: from 5 s (5 atoms, 432 k-points, light settings) to 27 s (10 atoms, 216 k-points, spin-polarised, light settings) on 4 vCPUs, summing to 1.9 min.", "Our DFT code, r²SCAN single point (10 atoms, 256 k-points, spin-polarised, light settings): 15 s on 16 vCPUs (AMD EPYC).", "Our DFT code, r²SCAN relaxation, 2 runs (5 atoms): 14 s (512 k-points, 5 steps) and 15 s (972 k-points, 3 steps) on 4 vCPUs.", "Our DFT code, r²SCAN single point with band energies (5 atoms, 512 k-points, bands at 210 k-points): 23 s on 4 vCPUs (Intel Xeon).", "Our DFT code, r²SCAN single point with density of states (5 atoms, 243 k-points, 1,944-point k-mesh for the density of states): 14 s on 4 vCPUs (AMD EPYC).", "Our DFT code, r²SCAN+SOC single point with density of states (5 atoms, 243 k-points, 1,944-point k-mesh for the density of states): 14 s on 16 vCPUs (AMD EPYC).", "Together these used 21 vCPU-minutes."]}}